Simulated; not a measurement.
{"formula": "SbAs3Se6", "space_group": "P2_1/m", "property": "point defect", "of": {"defect": "Sb on As's site", "site": ["As", "2e", 0.9143, 0.25, 0.1488]}, "method": {"name": "r²SCAN+rVV10 supercell at one k-point, searched from several starting structures in PBEsol, corrected for its size, and set against HSE06's band edges", "program": "VASP 6.6.1, with our DFT code for the band edges and the permittivity, and pydefect 0.10.1 for the correction", "known_error": "This sort of defect wasn't checked systematically, but donors' levels deeper than 0.1 eV were 0.4 eV from measured ones on average, and anion vacancies' 0.6 eV; formation energies were 0.5 eV off for Schottky and Frenkel pairs, nearly all in halides, and a like calculation of neutral oxygen vacancies was 0.8 eV off."}, "notes": ["Charges from +2 to −2 were calculated, in a supercell of 60 atoms whose images lie 11.4 Å apart. There, at one mean-value k-point, away from Γ, VASP relaxed 15 defect structures with PBEsol, and then, with r²SCAN+rVV10, the best at each charge that the defect held. A relaxation stops, often at its first step in the second functional, once it is predicted to gain under 4 meV more in the first or 8 meV in the second, and that gain is counted. One that runs out of steps may have up to 50 meV left. The size correction (after Kumagai and Oba) uses a static permittivity of 16 to 118 by axis. Of three sites it is on the one that is lowest at a charge of 0, by 0.07 and 0.15 eV in PBEsol. Its other charges were started only there, and on another site its levels may differ.", "An electron that might trap itself beside it wasn't sought. Only the nearest neighbours are listed, so longer bonds may be left out.", "The remaining notes are on the crystal's structure and ground state.", "Without spin–orbit coupling, a narrow gap in r²SCAN+rVV10 of a compound of Sb, Te, Hg or Tl can be too wide as well as too narrow."], "structure": {"cell": {"a": 11.642, "b": 3.809, "c": 12.126, "beta": 107.32}, "sites": [["Sb", "2e", 0.1679, 0.25, 0.4781], ["As", "2e", 0.3645, 0.25, 0.947], ["As", "2e", 0.5882, 0.25, 0.6299], ["As", "2e", 0.9143, 0.25, 0.1488], ["Se", "2e", 0.14, 0.25, 0.9928], ["Se", "2e", 0.2532, 0.25, 0.2959], ["Se", "2e", 0.5602, 0.25, 0.8944], ["Se", "2e", 0.6041, 0.25, 0.437], ["Se", "2e", 0.7385, 0.25, 0.2149], ["Se", "2e", 0.984, 0.25, 0.6312]], "relaxed_in": "r²SCAN+rVV10", "starting_structure": "a calculated one from the Alexandria database"}, "values": {"host_band_gap_eV": 0.94, "stable_charges": [0], "transition_levels": [], "formation_energy_with_fermi_level_at_valence_band_top_eV": {"0": -0.01}, "formation_energy_with_fermi_level_in_mid_gap_eV": -0.01, "growth_for_these_energies": {"favours_the_defect": "most", "chemical_potentials_from_elements_at_0_K_eV": {"Sb": -0.38, "As": 0.0}, "in_equilibrium_with": ["the phases into which the crystal would decompose, in its place", "solid Sb₂Se₃ from the Materials Project"]}}, "ground_state": {"method": "r²SCAN+rVV10", "program": "our DFT code", "energy_above_hull_meV_per_atom": 27, "magnetic_order": "none"}, "notes_on_the_results": {"notes": ["Aligned by the mean electrostatic potential, HSE06's valence-band top lies 0.15 eV below r²SCAN+rVV10's, and its conduction-band bottom 0.18 eV above r²SCAN+rVV10's, whose gap is 0.62 eV with the supercell's settings. These values leave out spin–orbit coupling, which narrows the ground state's gap by 0.02 eV. Unless it is said below, a deep level stays put while those edges move, so its depth changes by that edge's shift.", "The defect is neutral at every Fermi level, with no level in the gap.", "At a charge of 0, it has 3 Se at 2.63 to 2.72 Å, where As had 3 Se at 2.41 to 2.52 Å.", "These energies put the crystal 27 meV per atom above its competing phases of other formulas, which is within the functional's error, so it is taken as level with them, which narrows the chemical potentials' range or fixes them.", "When neutral it costs about nothing, so it mixes freely with the host."]}, "run_times": {"this_property": ["Our DFT code, r²SCAN single point (20 atoms, 18 k-points): 13 s on 4 vCPUs (AMD EPYC).", "Our DFT code, r²SCAN single point (20 atoms, 72 k-points): 13 s on 16 vCPUs (AMD EPYC).", "Our DFT code, r²SCAN single point with band energies, 3 runs (20 atoms, 48 k-points): from 11 s (bands at 24 k-points) to 31 s (bands at 92 k-points) on 16 vCPUs (AMD EPYC), summing to 55 s.", "Our DFT code, r²SCAN single point with band energies (20 atoms, 42 k-points, bands at 4 k-points): 30 s on 4 vCPUs (AMD EPYC).", "Our DFT code, HSE06 single point with band energies (20 atoms, 36 k-points, bands at 5 k-points): 81 min on 32 vCPUs (AMD EPYC).", "Our DFT code, r²SCAN DFPT Γ-point phonons, permittivity and Born charges with their ground state (20 atoms, 72 k-points, further k-points of its own for the field's response): 9.3 min on 16 vCPUs (AMD EPYC).", "Our DFT code, r²SCAN DFPT Γ-point phonons with their ground state (20 atoms, 320 k-points): 11 min on 16 vCPUs (AMD EPYC).", "pydefect, finite-size charge corrections, 13 runs: 2 to 4 s each on 4 vCPUs, summing to 33 s.", "Its runs, timed or not, include those on the perfect crystal, and any on an element, but not those behind its hull of competing phases."]}}